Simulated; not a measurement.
{"formula": "OsO2", "space_group": "P4_2/mnm", "property": "relaxed structure and ground state", "method": {"name": "PBE", "program": "VASP 6.6.1", "in_general": "The crystal is relaxed with density functional theory in VASP, a plane-wave PAW code, using PBE, a GGA functional, with spin. DFT starts from a learned potential's guess (PET-MAD or PET-OMat) where that lies near the starting structure, and from the starting structure too where the guess goes far. A few collinear magnetic orders are tried wherever a moment survives, and the relaxation keeps the starting symmetry unless such an order lowers it. All this is at 0 K, for perfectly ordered crystals, without zero-point energy, spin–orbit coupling, a Hubbard U or long-range dispersion forces. VASP gives the energies, forces and stresses, and our own optimiser moves the atoms and the cell, with the stress corrected for the finite cutoff."}, "values": {"volume_Å3_per_atom": 10.89, "density_g_per_cm3": 11.29, "formation_energy_eV_per_atom": -0.886, "band_gap_eV": 0.0, "magnetic_order": "none"}, "structure": {"cell": {"a": 4.511, "c": 3.211}, "sites": [["Os", "2a", 0, 0, 0], ["O", "4f", 0.3082, 0.3082, 0]], "relaxed_in": "PBE", "starting_structure": "a measured one from the Crystallography Open Database", "before_relaxation": {"space_group": "P4_2/mnm", "cell": {"a": 4.5, "c": 3.184}, "sites": [["Os", "2a", 0, 0, 0], ["O", "4f", 0.3081, 0.3081, 0]]}}, "measured": ["Measured at an unlisted temperature: a = 4.500 Å and c = 3.184 Å (Baur and Khan, Acta Crystallographica B, 1971; COD 9007542). The relaxed volume is 1.3% larger. In the measured cell, the relaxed fractional coordinates put every atom within 0.01 Å of its measured place."], "notes_on_the_results": {"notes": ["Relaxed OsO₂: space group P4_2/mnm, 6 atoms in the primitive cell, 10.89 Å³ per atom, 11.29 g/cm³", "Neighbours: Os has 6 O (2 at 1.97 and 4 at 2.02 Å) [OsO₆ octahedron, angles 75 to 105°]. O has 3 Os (1 at 1.97 and 2 at 2.02 Å). The shortest Os–Os distance is 3.21 Å.", "Formation energy: −0.886 eV per atom, from hcp Os (space group P6_3/mmc) and O₂ molecules.", "Magnetism: no moments. No lower state came from starting with parallel or opposed spins.", "Band gap (PBE): none, so it is a metal. The density of states at the Fermi level, averaged over about 0.1 eV, is 0.46 per eV per atom."]}, "run_times": {"this_calculation": ["VASP, PBE single point, 10 runs: from 12 s (6 atoms, 192 k-points, light settings) to 73 s (12 atoms, 96 k-points, spin-polarised, light settings) on 16 vCPUs, summing to 6.2 min.", "The learned potential PET-OMat, finite-difference Hessian to precondition DFT's relaxation, 2 runs (6 atoms): 8 to 9 s each on 4 vCPUs (AMD EPYC).", "VASP, PBE relaxation, 2 runs (6 atoms): 28 s (300 k-points, 3 steps) and 36 s (686 k-points, 2 steps) on 16 vCPUs (Intel Xeon).", "VASP, PBE single point with band energies (6 atoms, 648 k-points, bands at 176 k-points): 39 s on 16 vCPUs (AMD EPYC).", "Together these used 2.1 vCPU-hours."]}}